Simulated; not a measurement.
{"formula": "Pb3(AsO4)Br3", "space_group": "R3m", "property": "electric field gradients and quadrupole couplings", "method": {"name": "r²SCAN+rVV10", "program": "dft", "known_error": "In our tests on 74 crystals, 83 quadrupole couplings of various elements lay typically 10% from the measured ones, and within 25% four times in five, though small ones can be far off."}, "notes": ["The gradients are for atoms at rest. Vzz is the tensor's principal value of largest size. A coupling is the size of eQVzz/h, for the isotope's tabulated quadrupole moment Q (Stone, IAEA, INDC(NDS)-0833, 2021). A site's number counts its element's sites in the structure's order.", "Spin–orbit coupling is left out, which can move the gradients at and beside Pb. In our tests it moved some heavy elements' by next to nothing, and Bi's in Bi₂Se₃ by over half.", "We haven't compared a gradient at Pb with measurement, so the known error doesn't cover it.", "The remaining notes are on the crystal's structure and ground state.", "The gap in r²SCAN+rVV10 is typically 20 to 30% too narrow, by our tests.", "With spin–orbit coupling a gap in r²SCAN+rVV10 is usually too narrow, so it needn't be nearer the real one than the gap without."], "structure": {"cell": {"a": 14.531, "c": 4.674}, "sites": [["Pb", "9b", 0.1004, 0.8996, 0], ["As", "3a", 0, 0, 0.4568], ["O", "3a", 0, 0, 0.0863], ["O", "9b", 0.065, 0.935, 0.5401], ["Br", "9b", 0.1984, 0.8016, 0.5953]], "relaxed_in": "r²SCAN+rVV10", "starting_structure": "a calculated one, made by putting other elements into a structure from the Materials Project or the Crystallography Open Database and relaxing it with the learned potential PET-OMat"}, "values": {"sites": {"Pb": {"Vzz_1e21_V_per_m2": -14.8, "asymmetry": 0.46}, "As": {"Vzz_1e21_V_per_m2": 6.69, "asymmetry": 0.0, "isotope": "75As", "quadrupole_coupling_size_MHz": 50.3, "highest_NQR_line_MHz": 25.2}, "O1": {"Vzz_1e21_V_per_m2": 9.28, "asymmetry": 0.0, "isotope": "17O", "quadrupole_coupling_size_MHz": 5.74, "highest_NQR_line_MHz": 1.72}, "O2": {"Vzz_1e21_V_per_m2": 12.4, "asymmetry": 0.51, "isotope": "17O", "quadrupole_coupling_size_MHz": 7.65, "highest_NQR_line_MHz": 2.19}, "Br": {"Vzz_1e21_V_per_m2": -9.08, "asymmetry": 0.16, "Vzz_axis": "along c", "isotope": "79Br", "quadrupole_coupling_size_MHz": 67.8, "highest_NQR_line_MHz": 34.0}}}, "ground_state": {"method": "r²SCAN+rVV10", "program": "dft", "energy_above_hull_meV_per_atom": 37, "magnetic_order": "none"}, "notes_on_the_results": {"notes": ["By Löwdin's projections, Br's p orbital along the axis of Vzz holds 1.88 electrons, and the two across it 1.77 each on average. These counts move charge from anions to cations, so they compare only between sites with like neighbours, and to about 0.03 electron. In our tests an imbalance of under 0.2 electron followed the gradient poorly."]}, "run_times": {"this_property": ["r²SCAN+rVV10 single point with electric field gradients (11 atoms, 160 k-points): 43 s on 4 vCPUs (Intel Xeon).", "r²SCAN+rVV10 single point (11 atoms, 160 k-points): 52 s on 4 vCPUs (Intel Xeon).", "Together these used 6.3 vCPU-minutes."]}}